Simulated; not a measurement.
{"formula": "HfZnGa2", "space_group": "P4/mmm", "property": "relaxed structure and formation energy", "method": {"name": "r²SCAN", "program": "dft", "known_error": "On alloys and other crystals with few anions or none in our tests, it missed measured formation enthalpies by 0.05 eV per atom and volumes by 1.5% on average. Its competing phases and elements may have used any of our builds. Put on one zero, their energies agreed within 0.13 meV per atom in nine of ten, but about one magnetic run in fifty ended in another state."}, "notes": ["A learned potential took the relaxation's first steps, and DFT finished it. No distortion of lower symmetry was looked for, except any that an order of spins or orbitals brings, so the crystal may be unstable against one.", "The values with spin–orbit coupling rest on a further run, with no atom moved. All the others leave it out.", "The hull is built from a list of measured and predicted phases of these elements, in the same method. Most of those were relaxed by a learned potential and then loosely by DFT, which in a few left the potential's cell as it was.", "In our tests the cohesive energies of 22 transition metals missed by 0.4 eV per atom on average, and a compound carries its elements' errors in proportion.", "The states at the Fermi level are averaged over about 0.1 eV.", "The formation energy is relative to hcp Hf, hcp Zn and α-Ga.", "Our list of phases has no other structure of this formula, so none was compared."], "values": {"formation_energy_eV_per_atom": -0.422, "energy_above_hull_meV_per_atom": 0, "cohesive_energy_eV_per_atom": 3.8, "band_gap_eV": 0.0, "states_at_fermi_level_per_eV_per_atom": 0.23, "unenhanced_sommerfeld_coefficient_mJ_per_K2_per_mol_of_atoms": 0.55, "density_g_per_cm3": 9.84, "volume_Å3_per_atom": 16.17, "magnetic_order": "none", "formation_energy_with_spin_orbit_eV_per_atom": -0.42, "band_gap_with_spin_orbit_eV": 0.0, "states_at_fermi_level_with_spin_orbit_per_eV_per_atom": 0.24, "dimensions_of_bonding": 3, "is_polar": false, "nearest_neighbours_Å": {"Hf–Ga": 2.83, "Zn–Ga": 2.83}, "neighbours": {"Hf": "8 Ga at 2.83 Å and 4 Zn at 2.86 Å [cuboctahedron]", "Zn": "8 Ga at 2.83 Å and 4 Hf at 2.86 Å [cuboctahedron]", "Ga": "4 Hf at 2.83 Å, 4 Zn at 2.83 Å and 4 Ga at 2.86 Å [cuboctahedron]"}, "shortest_distances_of_other_pairs_Å": {"Hf–Hf": 3.96, "Zn–Zn": 3.96}, "lowest_mixture_of_other_formulas": [{"formula": "Hf2Zn3Ga3", "space_group": "Pmmm", "share_of_atoms": 0.667, "formation_energy_eV_per_atom": -0.419, "structure_is_by_analogy": true}, {"formula": "HfGa3", "space_group": "I4/mmm", "share_of_atoms": 0.333, "formation_energy_eV_per_atom": -0.412, "structure_is_from": "the Materials Project"}], "energy_above_that_mixture_meV_per_atom": -5}, "structure": {"cell": {"a": 4.038, "c": 3.965}, "sites": [["Hf", "1a", 0, 0, 0], ["Zn", "1c", 0.5, 0.5, 0], ["Ga", "2e", 0, 0.5, 0.5]], "relaxed_in": "r²SCAN", "before_relaxation": {"source": "a calculated one from the Alexandria database", "space_group": "P4/mmm", "cell": {"a": 4.101, "c": 3.969}, "sites": [["Hf", "1a", 0, 0, 0], ["Zn", "1c", 0.5, 0.5, 0], ["Ga", "2e", 0, 0.5, 0.5]]}}, "notes_on_the_results": {"notes": ["The relaxed crystal is itself among the listed phases, one built by analogy with a form of HfZnAl₂.", "No lower state came from starting with parallel spins."]}, "run_times": {"relaxation_and_ground_state": ["The learned potential PET-MAD, first guess at the structure, which DFT may not use (4 atoms): 11 s on 4 vCPUs (AMD EPYC).", "r²SCAN single point, 4 runs (4 atoms): from 7 s (128 k-points, spin-polarised) to 9 s (490 k-points, spin-polarised, light settings) on 4 vCPUs (AMD EPYC), summing to 33 s.", "r²SCAN relaxation (4 atoms, 588 k-points, 5 steps): 12 s on 4 vCPUs (AMD EPYC).", "r²SCAN relaxation (4 atoms, 3,168 k-points, 5 steps): 12 s on 16 vCPUs (AMD EPYC).", "r²SCAN single point with band energies (4 atoms, 686 k-points, bands at 307 k-points): 12 s on 4 vCPUs (AMD EPYC).", "r²SCAN single point with density of states (4 atoms, 2,000 k-points): 17 s on 4 vCPUs (AMD EPYC).", "r²SCAN+SOC single point with density of states (4 atoms, 2,000 k-points): 16 s on 16 vCPUs (AMD EPYC).", "Together these used 13 vCPU-minutes."]}}